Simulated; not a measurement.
{"formula": "Tl3OsBr7", "space_group": "P1", "property": "altermagnetism and spin splitting", "method": {"name": "r²SCAN+rVV10", "program": "dft", "known_error": "Its classing of a given order agreed with a second analysis for all 137 antiferromagnets in our tests, so it is as sure as the calculated order and structure."}, "notes": ["These values belong to the calculated collinear order, which may well not be the real one, and another order would have others.", "The values leave out spin–orbit coupling.", "The remaining notes are on the crystal's structure and ground state.", "Without a U, the gap in r²SCAN+rVV10 of a compound with moments on an open d shell can be several times too narrow.", "The magnetic orders were compared without spin–orbit coupling, which is strong on Os, and can change which is lowest.", "r²SCAN+rVV10 can choose the wrong magnetic order, or give one to a crystal that really has none."], "caution": "The crystal's structure or ground state is in some doubt; see the notes after the results.", "values": {"is_altermagnet": false, "largest_spin_moment_within_a_sphere_μB": 1.17}, "structure": {"cell": {"a": 6.148, "b": 7.1, "c": 8.258, "alpha": 78.29, "beta": 72.78, "gamma": 77.83}, "sites": [["Tl", "1a", 0, 0, 0], ["Tl", "1a", 0.0531, 0.8658, 0.5559], ["Tl", "1a", 0.5187, 0.4048, 0.772], ["Os", "1a", 0.0265, 0.4382, 0.2769], ["Br", "1a", 0.0902, 0.3587, 0.5739], ["Br", "1a", 0.3134, 0.1473, 0.1857], ["Br", "1a", 0.3301, 0.6374, 0.1778], ["Br", "1a", 0.5368, 0.9479, 0.7818], ["Br", "1a", 0.7227, 0.238, 0.3741], ["Br", "1a", 0.7379, 0.7286, 0.3702], ["Br", "1a", 0.9593, 0.5149, 0.9819]], "relaxed_in": "r²SCAN+rVV10", "starting_structure": "a calculated one from the Alexandria database"}, "ground_state": {"method": "r²SCAN+rVV10", "program": "dft", "energy_above_hull_meV_per_atom": 53, "magnetic_order": "antiferromagnetic"}, "notes_on_the_results": {"notes": ["In the calculated order, spins are parallel out to 6.15 Å, and opposed in all of the Os–Os pairs at 7.10 Å and in all at 8.26 Å. The real crystal's pattern can be another.", "It isn't an altermagnet, since a translation takes one spin's atoms to the other's, which makes the two spins' bands the same at every k-point. None of the orders that were searched is one.", "The remaining notes are on the crystal's structure and ground state.", "The crystal's relaxation began in space group Cm with 11 atoms in the primitive cell, and didn't keep that symmetry."]}}